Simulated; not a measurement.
{"formula": "TiVF6", "space_group": "R-3", "property": "electric field gradients and quadrupole couplings", "method": {"name": "r²SCAN+U (U = 1.4 eV on Ti and 1 eV on V)", "program": "dft", "known_error": "In our tests on 74 crystals, none a known magnet or with a U, 83 quadrupole couplings lay typically 10% from the measured ones, but small ones can be far off, and in four salts with nearly degenerate d orbitals Fe's Mössbauer splittings were mostly 1.6 to 3 times too large."}, "notes": ["The gradients are for atoms at rest. Vzz is the tensor's principal value of largest size. A coupling is the size of eQVzz/h, for the isotope's tabulated quadrupole moment Q (Stone, IAEA, INDC(NDS)-0833, 2021).", "The gradients are those of the magnetic state, whose order, uneven filling of the orbitals or slight distortion can give a site a gradient or an asymmetry that the structure's symmetry forbids. Where it makes a site's atoms differ, the largest is given. An NQR line leaves out the hyperfine field of that order, which would split it.", "The remaining notes are on the crystal's structure and ground state.", "In our tests on five chlorides and bromides, the gap in r²SCAN with a U was up to 1.5 eV too narrow. We have tested no fluoride, whose gap may be several eV too narrow.", "r²SCAN+U can choose the wrong magnetic order, or give one to a crystal that really has none."], "values": {"sites": {"Ti": {"Vzz_1e21_V_per_m2": -0.47, "asymmetry": 0.0, "isotope": "49Ti", "quadrupole_coupling_size_MHz": 2.79, "highest_NQR_line_MHz": 0.598}, "V": {"Vzz_1e21_V_per_m2": 0.149, "asymmetry": 0.0, "Vzz_axis": "along c", "isotope": "51V", "quadrupole_coupling_size_MHz": 0.187, "highest_NQR_line_MHz": 0.04}, "F": {"Vzz_1e21_V_per_m2": 8.24, "asymmetry": 0.09}}}, "structure": {"cell": {"a": 5.308, "c": 13.62}, "sites": [["Ti", "3a", 0, 0, 0], ["V", "3b", 0, 0, 0.5], ["F", "18f", 0.0127, 0.421, 0.7468]], "relaxed_in": "r²SCAN+U (U = 1.4 eV on Ti and 1 eV on V)", "starting_structure": "a calculated one from the Alexandria database"}, "ground_state": {"method": "r²SCAN+U", "program": "dft", "energy_above_hull_meV_per_atom": 0, "magnetic_order": "ferromagnetic"}, "notes_on_the_results": {"notes": ["By Löwdin's projections, V's d orbitals hold 3.35 electrons, and dxy + dx²−y² − (dxz + dyz)/2 − dz² is +0.02, with z along the axis of Vzz. These counts move charge from anions to cations, so they compare only between sites with like neighbours, and to about 0.03 electron. A positive imbalance makes Vzz more positive, but uneven p orbitals, which aren't counted, often outweigh it."]}, "run_times": {"this_property": ["r²SCAN+U single point with electric field gradients (8 atoms, 8×8×8 k-mesh, spin-polarised): 12 s on 16 vCPUs (AMD EPYC).", "r²SCAN+U single point (8 atoms, 8×8×8 k-mesh, spin-polarised): 19 s on 16 vCPUs (AMD EPYC).", "Together these used 8.3 vCPU-minutes."]}}